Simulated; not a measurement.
{"formula": "La4Zn2InAl", "space_group": "R-3m", "property": "Bader charges", "method": {"name": "r²SCAN, with Bader's analysis of the density", "program": "our DFT code", "known_error": "In our tests on over 100 crystals, our DFT code's and VASP's mean charges of an element differed by 0.01 e in the median, and by about 0.3 e at most, in perchlorates, where our DFT code's match a calculation with all the electrons."}, "notes": ["Sites are numbered by element in the order of the structure's list, and are given only where an element's atoms differ by 0.05 e or more.", "A Bader charge is not an oxidation state: in a salt it's usually smaller, and in an alloy it also counts how the atoms share the space.", "Our own script averages the atoms' charges, and gives any maximum of the density on a bond between two like atoms of a non-metal or metalloid to those atoms.", "Electrons between the atoms, as in an electride, count as an atom's unless the density has a maximum there."], "values": {"mean_charges_e": {"La": 1.15, "Zn": -0.89, "In": -1.41, "Al": -1.4}, "charges_of_unlike_sites_e": {"La1": 1.12, "La2": 1.18}, "mean_basin_volumes_Å3": {"La": 26.0, "Zn": 26.9, "In": 36.0, "Al": 32.1}}, "structure": {"cell": {"a": 5.42, "c": 26.626}, "sites": [["La", "6c", 0, 0, 0.1285], ["La", "6c", 0, 0, 0.3783], ["Zn", "6c", 0, 0, 0.2503], ["In", "3a", 0, 0, 0], ["Al", "3b", 0, 0, 0.5]], "relaxed_in": "r²SCAN", "starting_structure": "a calculated one from the Alexandria database"}, "ground_state": {"method": "r²SCAN", "program": "our DFT code", "energy_above_hull_meV_per_atom": 37, "magnetic_order": "none"}, "run_times": {"this_property": ["Our DFT code, r²SCAN single point with Bader charges (8 atoms, 500 k-points): 19 s on 4 vCPUs (AMD EPYC)."]}}